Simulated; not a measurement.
{"formula": "LuTa3O9", "space_group": "P2_1/m", "property": "orbital make-up of the electronic states", "method": {"name": "r²SCAN, with Löwdin's projections of the states", "program": "our DFT code", "known_error": "In our tests on 61 crystals, our DFT code and VASP agreed within 0.05 eV on a centre and 1 point on a share nine times in ten, but another choice of orbitals often changes a share by 10 to 60% of itself, and typically moves a centre by 0.1 eV, or by 0.3 for an early metal's d and 0.7 for a metal's p."}, "notes": ["Our DFT code projects the states on free atoms' orbitals, made orthogonal by Löwdin's method, and our own script averages over energy, so counts and shares are approximate.", "A shell's centre is the mean energy of the middle 80% of its filled states, over all its element's atoms, and its marks are the means around their 10% and 90% points. Its count includes its share of the bonds, so a formally empty shell has one too.", "What a shell has below the lowest energy that is counted, as in the 2s bands of N, O and F, is left out, so its count can be short.", "Energies are from the valence-band top, and states are counted down to −12 eV. A shell may have gaps between its marks, so its centre is a mean and needn't be a level. Weight in a distant band can pull a mark far out, and the centre too.", "The shares of the highest filled and the lowest empty state are means over any states that are degenerate with them. Those within 0.3 eV can differ, since a flatter band nearby can outweigh that state.", "The rest of the states lies in shells that aren't named, such as most elements' outer s, or in no orbital, as between the atoms. Most metals' empty p shells aren't projected on, so their neighbours' counts and shares take in part of that weight.", "The d shell of Lu is wide enough to take in part of the neighbours' states, so its weight in the filled states can be too high.", "r²SCAN puts Lu's filled 4f levels too high, so their centre is too shallow.", "These states are calculated without spin–orbit coupling, which would split Lu 4f and Ta 5d.", "The remaining notes are on the crystal's structure and ground state.", "In a wide-gap oxide of Ti, V, Nb, Ta, Mo or W, the gap in r²SCAN is typically 0 to 15% below the measured edge of absorption, by our tests."], "caution": "The crystal's structure or ground state is in some doubt; see the notes after the results.", "structure": {"cell": {"a": 5.192, "b": 7.406, "c": 8.219, "beta": 92.52}, "sites": [["Lu", "2e", 0.0325, 0.25, 0.4344], ["Ta", "2a", 0, 0, 0], ["Ta", "4f", 0.4715, 0.0079, 0.6968], ["O", "2e", 0.1049, 0.25, 0.9771], ["O", "2e", 0.3269, 0.25, 0.651], ["O", "2e", 0.4158, 0.25, 0.313], ["O", "4f", 0.1443, 0.5673, 0.7829], ["O", "4f", 0.2557, 0.5461, 0.4669], ["O", "4f", 0.3292, 0.5588, 0.1187]], "relaxed_in": "r²SCAN", "starting_structure": "a calculated one from the Materials Project"}, "values": {"filled_shells": {"Lu 5d": {"electrons_per_atom": 1.1, "centre_eV": -2.91, "lower_mark_eV": -4.8, "upper_mark_eV": -0.9}, "Lu 4f": {"electrons_per_atom": 14.0, "centre_eV": -2.01, "lower_mark_eV": -2.3, "upper_mark_eV": -1.6}, "Ta 5d": {"electrons_per_atom": 2.3, "centre_eV": -3.6, "lower_mark_eV": -5.0, "upper_mark_eV": -1.3}, "O 2p": {"electrons_per_atom": 4.9, "centre_eV": -2.24, "lower_mark_eV": -4.6, "upper_mark_eV": -0.4}}, "shares_within_0.3_eV_of_the_valence_band_top_percent": {"O 2p": 95, "Ta 5d": 3, "Lu 4f": 1, "the rest": 1}, "shares_within_0.3_eV_of_the_conduction_band_bottom_percent": {"Ta 5d": 90, "O 2p": 7, "Lu 5d": 1, "the rest": 2}, "shares_of_the_highest_filled_state_percent": {"O 2p": 97, "Lu 4f": 1, "the rest": 1}, "shares_of_the_lowest_empty_state_percent": {"Ta 5d": 95, "O 2p": 3, "Lu 5d": 1, "the rest": 1}}, "ground_state": {"method": "r²SCAN", "program": "our DFT code", "energy_above_hull_meV_per_atom": 5, "magnetic_order": "none"}, "notes_on_the_results": {"notes": ["The remaining notes are on the crystal's structure and ground state.", "Learned potentials relaxed some other structures of this formula and put them higher, and DFT didn't calculate them, so one may still be lower."]}, "run_times": {"this_property": ["Our DFT code, r²SCAN single point with density of states (26 atoms, 60 k-points, 616-point k-mesh for the density of states): 50 s on 16 vCPUs (AMD EPYC)."]}}